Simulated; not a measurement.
{"formula": "Ni2IrZn", "space_group": "Cm", "property": "magnetic ground state among collinear orders", "method": {"name": "r²SCAN", "program": "dft", "known_error": "On metals of V to Ni other than oxides and halides in our tests, it told rightly whether a magnet has a net moment or is an antiferromagnet in 82 of 96, made strong magnets' net moments 14% too large on average, and gave moments to 13 of 22 that have no magnetic order. Its competing phases and elements may have used any of our builds. Put on one zero, their energies agreed within 0.13 meV per atom in nine of ten, but about one magnetic run in fifty ended in another state."}, "notes": ["The moments are spins alone, and a site's is that within a sphere whose radius is about 0.4 of its atom's shortest bond.", "A label such as Ni1 counts that element's sites, in the structure's order.", "The values with spin–orbit coupling rest on a further run, with no atom moved and the spins started along c. All the others leave it out.", "Plain r²SCAN's moments in the antiferromagnetic metals that we tested were about right where the measured ones are large, but 1 to 2 μB too high where those are about 2 μB or less. Plain r²SCAN also gives moments, small or large, to many metals that have no magnetic order."], "caution": "Some of these results are doubtful; see the notes after them.", "values": {"magnetic_order": "antiferromagnetic", "kind_of_order_is_decided_in_this_method": true, "net_moment_μB_per_formula_unit": 0.0, "site_moments_μB": {"Ni1": [0.24, -0.24], "Ni2": [0.54, -0.54], "Ir": [0.25, -0.25]}, "with_spin_orbit": {"sizes_of_spin_moments_μB": {"Ni": {"from": 0.21, "to": 0.48}, "Ir": 0.19}}, "without_it_on_the_same_k_points": {"sizes_of_spin_moments_μB": {"Ni": {"from": 0.24, "to": 0.53}, "Ir": 0.25}}, "list_of_orders": [{"order": "the ground state's order (spins opposed in none of the Ni1–Ni2 pairs at 2.56 Å, all of the Ir–Ni1 pairs at 2.62 Å and none of the Ni2–Ni2 pairs at 2.64 Å)", "energy_meV_per_magnetic_atom": -5.5}, {"order": "parallel spins", "energy_meV_per_magnetic_atom": 0}, {"order": "spins opposed in half of the Ni1–Ni2 pairs at 2.56 Å and all of the Ni2–Ni2 pairs at 2.64 Å (0.2 μB on Ni and 0.1 μB on Ir)", "energy_meV_per_magnetic_atom": 17.6}]}, "structure": {"cell": {"a": 8.504, "b": 2.634, "c": 4.418, "beta": 101.3}, "sites": [["Ni", "2a", 0, 0, 0], ["Ni", "2a", 0.2523, 0, 0.7427], ["Ir", "2a", 0.5042, 0, 0.5133], ["Zn", "2a", 0.7487, 0, 0.2295]], "relaxed_in": "r²SCAN", "starting_structure": "a calculated one from the Alexandria database"}, "ground_state": {"method": "r²SCAN", "program": "dft", "energy_above_hull_meV_per_atom": 36}, "notes_on_the_results": {"notes": ["By their coarse meshes of k-points, the list's energies can be several meV off.", "Another structure of this formula, one from Alexandria in space group Cmmm, lies 25 meV per atom below the crystal.", "Spins are parallel out to 2.63 Å, and opposed in all of the Ni2–Ni2 pairs at 4.42 Å and in none at 4.45 Å. That leaves out the Ni atoms with smaller moments. The spins form alternating (001) layers, 4.3 Å apart.", "This is the lowest state found from 24 collinear starts. The list's distances and energies, per magnetic atom, are from rougher runs with fewer k-points, on the structure relaxed from parallel spins. With the two compared states relaxed and with the full k-points, this state lies 5.2 meV per magnetic atom below parallel spins. The list leaves out further states, from +21 up. The atoms that count as magnetic here are half of the Ni."]}}